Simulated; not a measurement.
{"formula": "Ca2Si", "space_group": "Pnma", "property": "point defect", "of": {"defect": "Pr on Ca's site", "site": ["Ca", "4c", 0.1537, 0.25, 0.5751]}, "method": {"name": "HSE06 supercell at one k-point, with the atoms held where r²SCAN left them after a search in PBEsol, and corrected for its size, with the 4f electrons of Pr held in the core, as many as Pr³⁺ has", "program": "VASP 6.6.1, with our DFT code for the band gap and the permittivities, and pydefect 0.10.1 for the correction", "known_error": "This sort of defect wasn't checked systematically, but donors' levels deeper than 0.1 eV were 0.3 eV from measured ones on average, and anion vacancies' 0.5 eV; any level at which the 4f shell of Pr gains or loses an electron is missing, and so is any charge that needs one."}, "notes": ["Only the nearest neighbours are listed, so longer bonds may be left out.", "A shallow level's depth isn't the hybrid's own, since the model takes its mass and permittivity from the study in r²SCAN."], "caution": "Some of these results are doubtful; see the notes after them.", "structure": {"cell": {"a": 7.619, "b": 4.815, "c": 9.007}, "sites": [["Ca", "4c", 0.0194, 0.25, 0.1776], ["Ca", "4c", 0.1537, 0.25, 0.5751], ["Si", "4c", 0.2534, 0.25, 0.8958]], "relaxed_in": "r²SCAN", "starting_structure": "a calculated one from the Materials Project"}, "values": {"host_band_gap_eV": 0.71, "stable_charges": [1, 0], "further_charges_may_be_stable": true, "transition_levels": [{"charges": "+1/0", "above_valence_band_eV": 0.71, "below_conduction_band_eV": 0.0, "kind": "shallow donor"}]}, "ground_state": {"method": "r²SCAN", "program": "our DFT code", "energy_above_hull_meV_per_atom": 0, "magnetic_order": "none"}, "notes_on_the_results": {"notes": ["Charges from +1 to −1 were calculated, in a supercell of 48 atoms whose images lie 11.8 Å apart. There, at one mean-value k-point, away from Γ, VASP relaxed nine defect structures with PBEsol, and then, with r²SCAN, the best at each charge that the defect held. A relaxation stops, often at its first step in the second functional, once it is predicted to gain under 4 meV more in the first or 8 meV in the second, and that gain is counted. One that runs out of steps may have up to 50 meV left. The size correction (after Kumagai and Oba) uses a static permittivity of 23 to 27 by axis, from our DFT code's perturbation theory with r²SCAN. That functional gives this crystal a direct gap of only 0.54 eV, so the permittivity is a rough one, from a coarse k-mesh that avoids the points of high symmetry. Of two sites it is on the one that is lowest at a charge of +1, by 0.04 eV in PBEsol. Its other charges were started only there, and on another site its levels may differ.", "VASP then ran HSE06 on two of the defect's structures and on the perfect cell, with the atoms held. Those are the states that were stable in r²SCAN or might become so, and the hybrid hasn't tested any other charge. The valence-band top is the perfect cell's highest level, moved by r²SCAN's step from its k-point to the true top, and the gap of 0.7 eV is HSE06's by our DFT code.", "As the Fermi level rises through the gap, the defect's charge goes from +1 to 0. (+1/0) is shallow: no deeper state of its electron was found, and a hydrogen-like model with a calculated band mass of 0.3 free-electron masses binds it by under 0.01 eV. No negative state was found to be stable in the gap.", "Counting from the valence-band top, the study from r²SCAN's energies, in the same gap, has (+1/0) shallow, under 0.01 eV from the conduction-band bottom by a hydrogen-like model.", "At a charge of +1, it has 4 Si at 2.96 to 3.00 Å and 7 Ca at 3.57 to 3.69 Å, where Ca had 4 Si at 2.98 to 3.06 Å and 7 Ca at 3.54 to 3.62 Å.", "The 4f electrons of Pr are held in the core, so any band edge, level or trapping that they would bring is left out. At a charge of −1 the extra electrons spread widely from each of the search's usual starting structures that settled in PBEsol, whose conduction band lies too low. So four distorted starting structures were relaxed again at a k-point where that band lies 0.26 eV higher. None gave a settled structure with those electrons localised in the gap. A DX centre isn't ruled out.", "The remaining notes are on the crystal's structure and ground state.", "At its size, the gap in r²SCAN is typically 20 to 40% too narrow, by our tests, and can be under half the real one."]}, "run_times": {"this_property": ["Our DFT code, r²SCAN single point (12 atoms, 45 k-points): 7 s on 4 vCPUs (AMD EPYC).", "Our DFT code, HSE06 single point with band energies (12 atoms, 54 k-points, bands at 2 k-points): 88 s on 16 vCPUs (AMD EPYC).", "Our DFT code, r²SCAN single point with band energies (12 atoms, 72 k-points, bands at 4 k-points): 14 s on 4 vCPUs (AMD EPYC).", "Our DFT code, r²SCAN DFPT permittivity and Born charges with their ground state (12 atoms, 45 k-points): 2.3 min on 16 vCPUs (AMD EPYC).", "Our DFT code, r²SCAN DFPT Γ-point phonons with their ground state (12 atoms, 45 k-points): 6.8 min on 16 vCPUs (AMD EPYC).", "pydefect, finite-size charge corrections, 9 runs: 2 to 3 s each on 4 vCPUs (AMD EPYC), summing to 21 s.", "Its runs, timed or not, include those on the perfect crystal, and the semilocal search for the defect's structures."]}}